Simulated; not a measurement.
{"formula": "YMg2Ni2", "space_group": "I4/mmm", "property": "optical response and colour of a metal", "method": {"name": "r²SCAN", "program": "dft", "known_error": "In our tests on 21 metals, its reflectance near 633 nm missed the measured one by 4 percentage points in the median, but by 19 to 28 in copper, TiN and AuAl₂, and in an earlier test by 38 in VN."}, "notes": ["The spectrum is that of independent particles, without local fields or spin–orbit coupling. The free electrons' damping isn't calculated, but taken as 0.1 eV. The transitions between bands are smeared by 0.1 eV, and their lifetimes, which would smooth peaks and dips, are left out.", "A reflectance is a flat surface's at normal incidence, and the colour is that of its mirror reflection in daylight. They and ε are means over polarisations. The film is free-standing and has that mean ε, and the sunlight is AM1.5G. The sphere is far smaller than the wavelength, and a value for a range is a mean over photon energy. The dip is the lowest clear local minimum from 390 to 750 nm, and its place is only rough.", "The lowest plasmon is taken as the first energy at which ε₁ rises through zero with an ε₂ under 2, or under 5 if that zero is sharp. The strongest peak of energy loss can lie far higher. Over 8 eV ε₁ often grazes zero, so the plasmon can be many eV wide, and another zero could have counted. Its energy hasn't been tested against measurement."], "structure": {"cell": {"a": 4.002, "c": 11.392}, "sites": [["Y", "2a", 0, 0, 0], ["Mg", "4d", 0, 0.5, 0.25], ["Ni", "4e", 0, 0, 0.4017]], "relaxed_in": "r²SCAN", "starting_structure": "a calculated one from the Open Quantum Materials Database"}, "values": {"unscreened_plasma_energy_of_free_electrons_eV": 4.97, "least_unscreened_plasma_energy_over_polarisations_eV": 4.78, "polarisation_of_plasmon_and_onset": "along c", "lowest_plasmon_eV": 11.23, "interband_onset_eV": null, "reflectance_percent": {"450 nm": 62, "550 nm": 61, "633 nm": 63, "650 nm": 64}, "permittivity_at_633_nm": {"ε1": -8.6, "ε2": 18}, "dip_in_reflectance": {"wavelength_nm": 480, "reflectance_percent": 59}, "interband_ε2": {"0.5 eV": 70, "0.75 eV": 34, "1 eV": 25, "1.25 eV": 29, "1.5 eV": 24, "2 eV": 17, "3 eV": 10, "5 eV": 4.2}, "plasmonic_quality_−ε1/ε2_at_633_nm": 0.49, "colour_CIELAB": {"L*": 82, "a*": 2, "b*": -1, "C*": 2}, "sunlight_absorbed_by_an_opaque_piece_percent": 33, "daylight_through_a_10_nm_film_percent": 25, "width_of_hyperbolic_range_eV": 0.0, "absorption_of_a_small_sphere_in_water_um2_per_um3": {"400 to 700 nm": 17, "700 to 1350 nm": 4.9}, "mean_interband_ε2_from_800_to_2500_nm": 33}, "ground_state": {"method": "r²SCAN", "program": "dft", "energy_above_hull_meV_per_atom": 84, "magnetic_order": "none"}, "notes_on_the_results": {"notes": ["The free electrons' plasma energy is 4.97 eV (4.8 across c and 5.3 along c). The plasmon is given for light polarised along c, where the crystal conducts best. With the transitions between bands, the lowest plasmon lies at 11.23 eV, where that polarisation's ε₁ rises through zero and ε₂, with the free electrons' part, is 0.85.", "For light polarised along c, the ε₂ of the transitions between bands is already over 1 at 0.3 eV, the lowest energy that is looked at, so no onset is given. A clear window, in which it stays under 1 just above the plasmon, is looked for only where the plasmon lies under 5 eV.", "The absorption of a small sphere of it in water has no strong, clear peak between 0.5 and 5 eV, but rises to 109 μm² per μm³ by 5 eV. The sphere's plasmon needs ε₁ near −3.5 and a small ε₂."]}, "run_times": {"this_property": ["r²SCAN single point with independent-particle optics (5 atoms, 800 k-points, 400-point k-mesh for the optics, 80 bands, k·p interpolation between the k-points): 49 s on 4 vCPUs (Intel Xeon)."]}}